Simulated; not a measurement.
{"formula": "C20H22AuF6N2O6Sb", "space_group": "P-1", "property": "relaxed structure and formation energy", "method": {"name": "r²SCAN+rVV10", "program": "dft", "known_error": "On molecular and organic crystals with hydrogen in our tests, none with a Hubbard U, it put 14 formation energies 0.1 eV per atom below their measured enthalpies, and made volumes 5% too small, on average. Its competing phases and elements may have used any of our builds. Put on one zero, their energies agreed within 0.13 meV per atom in nine of ten, but about one magnetic run in fifty ended in another state."}, "notes": ["The values with spin–orbit coupling rest on a further run, with no atom moved. All the others leave it out.", "The hull is built from a list of measured and predicted phases of these elements, in the same method. Most of those were relaxed by a learned potential and then loosely by DFT, which in a few left the potential's cell as it was.", "In our tests the cohesive energies of 22 transition metals missed by 0.4 eV per atom on average, and a compound carries its elements' errors in proportion.", "The formation energy leaves out zero-point energy, which matters with so much hydrogen.", "The cohesive energy is relative to free atoms, and not to free molecules.", "An organic compound can lie far above the hull and still keep, since its bonds change only over high barriers.", "The groups are judged by their atoms' distances, and leave out bonds to metals.", "A label such as H1 counts that element's sites, in the structure's order.", "Our list of phases has no other structure of this formula, so none was compared.", "In a crystal of molecules, the gap in r²SCAN+rVV10 was typically 35 to 45% narrower than by G₀W₀ in our tests."], "structure": {"cell": {"a": 7.283, "b": 8.649, "c": 10.545, "alpha": 97.42, "beta": 108.35, "gamma": 103.72}, "sites": [["N", "2i", 0.1789, 0.898, 0.9429], ["H", "2i", 0.0367, 0.3308, 0.9428], ["H", "2i", 0.0705, 0.3585, 0.3146], ["H", "2i", 0.0835, 0.2801, 0.7882], ["H", "2i", 0.1375, 0.5585, 0.4185], ["H", "2i", 0.2083, 0.9405, 0.2465], ["H", "2i", 0.2787, 0.3117, 0.9512], ["H", "2i", 0.2709, 0.4174, 0.4771], ["H", "2i", 0.3007, 0.2156, 0.336], ["H", "2i", 0.3819, 0.8241, 0.2967], ["H", "2i", 0.4131, 0.0108, 0.4066], ["H", "2i", 0.4183, 0.3596, 0.7833], ["Au", "1a", 0, 0, 0], ["Sb", "1b", 0, 0, 0.5], ["C", "2i", 0.1492, 0.3493, 0.8942], ["C", "2i", 0.1944, 0.46, 0.3878], ["C", "2i", 0.2676, 0.8314, 0.8931], ["C", "2i", 0.3385, 0.5771, 0.8391], ["C", "2i", 0.3697, 0.7445, 0.8351], ["C", "2i", 0.3652, 0.9458, 0.3006], ["C", "2i", 0.3988, 0.2708, 0.2856], ["C", "2i", 0.4278, 0.4343, 0.2762], ["C", "2i", 0.4393, 0.4876, 0.7837], ["C", "2i", 0.4972, 0.8183, 0.769], ["O", "2i", 0.2072, 0.5205, 0.8993], ["O", "2i", 0.3336, 0.5295, 0.3252], ["O", "2i", 0.493, 0.0266, 0.2351], ["F", "2i", 0.0466, 0.9838, 0.6841], ["F", "2i", 0.1117, 0.8266, 0.4729], ["F", "2i", 0.259, 0.1535, 0.5531]], "relaxed_in": "r²SCAN+rVV10", "before_relaxation": {"source": "a measured one from the Crystallography Open Database", "space_group": "P-1", "cell": {"a": 7.496, "b": 8.702, "c": 10.658, "alpha": 98.08, "beta": 106.97, "gamma": 103.53}, "sites": [["N", "2i", 0.1747, 0.8994, 0.938], ["H", "2i", 0.0536, 0.3307, 0.9388], ["H", "2i", 0.0976, 0.372, 0.3224], ["H", "2i", 0.1043, 0.2937, 0.8039], ["H", "2i", 0.1502, 0.5463, 0.419], ["H", "2i", 0.235, 0.9384, 0.2519], ["H", "2i", 0.2687, 0.3251, 0.9476], ["H", "2i", 0.2709, 0.4223, 0.464], ["H", "2i", 0.3113, 0.2196, 0.3225], ["H", "2i", 0.3817, 0.8325, 0.2939], ["H", "2i", 0.4154, 0.003, 0.39], ["H", "2i", 0.4191, 0.3803, 0.7871], ["Au", "1a", 0, 0, 0], ["Sb", "1b", 0, 0, 0.5], ["C", "2i", 0.1548, 0.3553, 0.8975], ["C", "2i", 0.2037, 0.462, 0.3874], ["C", "2i", 0.2656, 0.8339, 0.8922], ["C", "2i", 0.3402, 0.5811, 0.8407], ["C", "2i", 0.3704, 0.7467, 0.8367], ["C", "2i", 0.3711, 0.9429, 0.2962], ["C", "2i", 0.3997, 0.2683, 0.2813], ["C", "2i", 0.4304, 0.4314, 0.2742], ["C", "2i", 0.4389, 0.4917, 0.7853], ["C", "2i", 0.4982, 0.8205, 0.7736], ["O", "2i", 0.2103, 0.5259, 0.9009], ["O", "2i", 0.3392, 0.5283, 0.3239], ["O", "2i", 0.4905, 0.0236, 0.227], ["F", "2i", 0.0351, 0.983, 0.6787], ["F", "2i", 0.1061, 0.8278, 0.4731], ["F", "2i", 0.249, 0.1483, 0.5531]]}}, "values": {"formation_energy_eV_per_atom": -0.492, "energy_above_hull_meV_per_atom": 284, "cohesive_energy_eV_per_atom": 4.7, "band_gap_eV": 3.11, "gap_is_direct": true, "least_direct_gap_eV": 3.11, "density_g_per_cm3": 2.28, "volume_Å3_per_atom": 10.3, "magnetic_order": "none", "formation_energy_with_spin_orbit_eV_per_atom": -0.491, "band_gap_with_spin_orbit_eV": 3.07, "least_direct_gap_with_spin_orbit_eV": 3.07, "covalent_groups_of_non_metals_per_formula_unit": {"C10H11NO3": 2}, "dimensions_of_bonding": 0, "is_polar": false, "nearest_neighbours_Å": {"H–C": 1.08, "N–C": 1.16, "C–O": 1.33, "C–C": 1.38, "Sb–F": 1.89, "N–Au": 1.93}, "neighbours": {"N": "1 C at 1.16 Å and 1 Au at 1.93 Å (C–N–Au 172°)", "H1, H2, H3, H4, H5, H6, H7, H8, H9, H10 and H11": "1 C at 1.08 to 1.09 Å", "Au": "2 N at 1.93 Å (180° apart)", "Sb": "6 F (4 at 1.89 and 2 at 1.90 Å) [SbF₆ octahedron]", "C1, C2 and C6": "3 H at 1.09 Å and 1 O at 1.43 to 1.44 Å", "C3": "1 N at 1.16 Å and 1 C at 1.39 Å (N–C–C 177°)", "C4, C8 and C10": "1 O at 1.33 to 1.34 Å and 2 C at 1.38 to 1.42 Å", "C5": "3 C (1 at 1.39, 1 at 1.41 and 1 at 1.42 Å)", "C7 and C9": "1 H at 1.08 Å and 2 C at 1.38 to 1.41 Å (C–C–C 119°)", "O1, O2 and O3": "2 C at 1.33 to 1.44 Å (117 to 119° apart)", "F1, F2 and F3": "1 Sb at 1.89 to 1.90 Å"}, "lowest_mixture_of_other_formulas": [{"formula": "C", "share_of_atoms": 0.341}, {"formula": "H2O", "space_group": "R-3", "share_of_atoms": 0.31, "formation_energy_eV_per_atom": -1.067, "structure_is_from": "the Materials Project"}, {"formula": "NH4HF2", "space_group": "Pmna", "share_of_atoms": 0.138, "formation_energy_eV_per_atom": -1.183, "structure_is_from": "the Materials Project"}, {"formula": "(NH4)2SbF5", "space_group": "P2_1/m", "share_of_atoms": 0.118, "formation_energy_eV_per_atom": -1.366, "structure_is_from": "the Materials Project"}, {"formula": "NH4Sb4F13", "space_group": "I-4", "share_of_atoms": 0.054, "formation_energy_eV_per_atom": -2.12, "structure_is_from": "OQMD"}, {"formula": "CH4", "space_group": "I-43m", "share_of_atoms": 0.022, "formation_energy_eV_per_atom": -0.258, "structure_is_from": "the Materials Project"}, {"formula": "Au", "share_of_atoms": 0.017}], "energy_above_that_mixture_meV_per_atom": 284}, "measured": ["Measured at 100 K: a = 7.496 Å, b = 8.702 Å, c = 10.658 Å, α = 98.08°, β = 106.97° and γ = 103.53° (Chem.Commun., 2011; COD 7106278). The relaxed volume is 5.2% smaller. In the measured cell, the relaxed fractional coordinates put every atom but H within 0.09 Å of its measured place, and every H within 0.20 Å. A measured place of H is often rough, above all where it was found with X-rays, which hardly see H and put it too near the atom that it is bonded to."], "notes_on_the_results": {"notes": ["DFT reaches this structure both by itself and after a learned potential has taken the relaxation's first steps. No distortion of lower symmetry was looked for, except any that an order of spins or orbitals brings, so the crystal may be unstable against one.", "Its volume ends 5% smaller than in the measured structure from which it began. The calculation leaves out thermal and zero-point expansion.", "The strongest bonds, judged by their lengths, form separate AuC₂₀O₆N₂H₂₂ and SbF₆ groups, and the shortest contact between those is H–H at 2.04 Å. That joins two of one kind of part, and not parts of different kinds. Between atoms other than H it is N–F at 2.85 Å.", "The formation energy is relative to N₂ molecules, H₂ molecules, fcc Au, rhombohedral Sb, graphite, O₂ molecules and F₂ molecules.", "No moments survive from a start with parallel spins.", "The band gap is direct, at the zone-boundary point k = (0.5, 0, 0). Here k is in the reciprocal axes of the conventional cell."]}, "run_times": {"relaxation_and_ground_state": ["The learned potential PET-MAD, first guess at the structure, which DFT may not use (58 atoms): 34 s on 4 vCPUs (AMD EPYC).", "r²SCAN+rVV10 single point, 3 runs (58 atoms): from 14 s (12 k-points) to 16 s (18 k-points, spin-polarised) on 16 vCPUs, summing to 46 s.", "r²SCAN+rVV10 relaxation, 5 runs (58 atoms): from 11 s (18 k-points, 2 steps) to 41 s (18 k-points, 14 steps) on 16 vCPUs (AMD EPYC), summing to 2.0 min.", "r²SCAN+rVV10 single point with band energies, 2 runs (58 atoms, 18 k-points): 24 s (bands at 61 k-points) and 28 s (bands at 78 k-points) on 16 vCPUs (AMD EPYC).", "r²SCAN+rVV10+SOC single point with band energies (58 atoms, 12 k-points, bands at 14 k-points): 25 s on 16 vCPUs (AMD EPYC).", "Together these used 67 vCPU-minutes."]}}